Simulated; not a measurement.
{"formula": "DyNbO4", "space_group": "C2/c", "property": "electric field gradients and quadrupole couplings", "method": {"name": "r²SCAN", "program": "our DFT code", "known_error": "In our tests on 74 crystals, 83 quadrupole couplings of various elements lay typically 10% from the measured ones, and within 25% four times in five, though small ones can be far off."}, "notes": ["The gradients are for atoms at rest. Vzz is the tensor's principal value of largest size. A coupling is the size of eQVzz/h, for the isotope's tabulated quadrupole moment Q (Stone, IAEA, INDC(NDS)-0833, 2021). A site's number counts its element's sites in the structure's order.", "Any hyperfine field from the 4f moments of Dy is left out.", "The remaining notes are on the crystal's structure and ground state.", "Dy is calculated as trivalent, with its 4f electrons held in the core, so their moment and levels are left out. Its PAW file is pslibrary's, regenerated with an added f projector that was set by agreement with VASP.", "The gap in r²SCAN is usually too narrow, but the 4f levels that are left out, above all Pr's and Tb's, can really lie inside a wide gap, and make the real one narrower still."], "caution": "Some of these results are doubtful; see the notes after them.", "structure": {"cell": {"a": 7.08, "b": 10.964, "c": 5.09, "beta": 131.88}, "sites": [["Dy", "4e", 0, 0.1283, 0.25], ["Nb", "4e", 0, 0.6084, 0.25], ["O", "8f", 0.1606, 0.2893, 0.6616], ["O", "8f", 0.2475, 0.4676, 0.2017]], "relaxed_in": "r²SCAN", "starting_structure": "a calculated one from the Materials Project"}, "values": {"sites": {"Dy": {"Vzz_1e21_V_per_m2": null}, "Nb": {"Vzz_1e21_V_per_m2": -9.94, "asymmetry": 0.5, "Vzz_axis": "at 65° to its shortest bond (to O)", "isotope": "93Nb", "quadrupole_coupling_size_MHz": 76.9, "highest_NQR_line_MHz": 12.6}, "O1": {"Vzz_1e21_V_per_m2": -1.09, "asymmetry": 0.9, "isotope": "17O", "quadrupole_coupling_size_MHz": 0.674, "highest_NQR_line_MHz": 0.181}, "O2": {"Vzz_1e21_V_per_m2": -2.07, "asymmetry": 0.66, "isotope": "17O", "quadrupole_coupling_size_MHz": 1.28, "highest_NQR_line_MHz": 0.359}}}, "ground_state": {"method": "r²SCAN", "program": "our DFT code", "energy_above_hull_meV_per_atom": 0, "magnetic_order_without_4f_moments": "none"}, "notes_on_the_results": {"notes": ["In 10²¹ V/m², Vzz comes out as +5.87 (asymmetry 0.33) at Dy. That isn't given as a value, since the 4f electrons are frozen as a round shell, which leaves out their own gradient.", "By Löwdin's projections, Nb's d orbitals hold 3.08 electrons, and dxy + dx²−y² − (dxz + dyz)/2 − dz² is −0.07, with z along the axis of Vzz. These counts move charge from anions to cations, so they compare only between sites with like neighbours, and to about 0.03 electron. A positive imbalance makes Vzz more positive, but uneven p orbitals, which aren't counted, often outweigh it.", "Where the asymmetry is near 1, Vzz's sign and axis say little."]}, "run_times": {"this_property": ["Our DFT code, r²SCAN single point with electric field gradients (12 atoms, 288 k-points): 16 s on 4 vCPUs (AMD EPYC).", "Our DFT code, r²SCAN single point (12 atoms, 288 k-points): 23 s on 4 vCPUs (AMD EPYC).", "Together these used 2.6 vCPU-minutes."]}}